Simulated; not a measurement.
{"formula": "BaHf(PO4)2", "space_group": "C2/m", "property": "point defect", "of": {"defect": "interstitial O"}, "method": {"name": "HSE06 supercell at one k-point, with the atoms held where r²SCAN left them after a search in PBEsol, and corrected for its size", "program": "VASP 6.6.1, with our DFT code for the band gap and the permittivities, and pydefect 0.10.1 for the correction"}, "notes": ["Charges from +2 to −2 were calculated, in a supercell of 48 atoms whose images lie 9.5 Å apart. There, at one mean-value k-point, away from Γ, VASP relaxed 16 defect structures with PBEsol, and then, with r²SCAN, the best at each charge that the defect held. A relaxation stops, often at its first step in the second functional, once it is predicted to gain under 4 meV more in the first or 8 meV in the second, and that gain is counted. One that runs out of steps may have up to 50 meV left. The size correction (after Kumagai and Oba) uses a static permittivity of 8.1 to 17.8 by axis.", "Each charge's spin was chosen at a k-point that splits degenerate levels, and in PBEsol unless another came close there, so a higher one may be the true one. Only its likeliest places were calculated, so a lower one may have been missed. Only the nearest neighbours are listed, so longer bonds may be left out.", "The remaining notes are on the crystal's structure and ground state.", "The gap in r²SCAN is typically 20 to 30% too narrow, by our tests."], "caution": "Some of these results are doubtful; see the notes after them.", "values": {"host_band_gap_eV": 6.82, "stable_charges": [2, 1, 0, -2], "transition_levels": [{"charges": "+2/+1", "above_valence_band_eV": 0.08, "below_conduction_band_eV": 6.75}, {"charges": "+1/0", "above_valence_band_eV": 1.78, "below_conduction_band_eV": 5.05}, {"charges": "0/-2", "above_valence_band_eV": 3.53, "below_conduction_band_eV": 3.29}]}, "structure": {"cell": {"a": 8.546, "b": 5.313, "c": 7.892, "beta": 93.46}, "sites": [["Ba", "2a", 0, 0, 0], ["Hf", "2c", 0, 0, 0.5], ["P", "4i", 0.3636, 0, 0.719], ["O", "4i", 0.2282, 0, 0.5828], ["O", "4i", 0.313, 0, 0.8991], ["O", "8j", 0.0349, 0.2637, 0.3111]], "relaxed_in": "r²SCAN", "starting_structure": "a calculated one from the Materials Project"}, "ground_state": {"method": "r²SCAN", "program": "our DFT code", "energy_above_hull_meV_per_atom": 0, "magnetic_order": "none"}, "notes_on_the_results": {"notes": ["VASP then ran HSE06 on five of the defect's structures and on the perfect cell, with the atoms held. Those are the states that were stable in r²SCAN or might become so, and the hybrid hasn't tested any other charge. The valence-band top is the perfect cell's highest level, moved by r²SCAN's step from its k-point to the true top, and the gap of 6.8 eV is HSE06's by our DFT code. These values leave out spin–orbit coupling, which narrows the ground state's gap by 0.02 eV.", "As the Fermi level rises through the gap, the defect's charge goes from +2 to +1, then 0, then −2. (+2/+1) lies 0.08 eV above the valence-band top and 6.75 eV below the conduction-band bottom. (+1/0) lies 1.78 eV above the valence-band top and 5.05 eV below the conduction-band bottom. (0/−2) lies 3.53 eV above the valence-band top and 3.29 eV below the conduction-band bottom. It takes more than one electron at once (negative U), and there the charge −1 lies 0.11 eV higher.", "Counting from the valence-band top, the study from r²SCAN's energies, in the same gap, has (+2/+1) at 0.08 eV; (+1/0) at 1.72 eV; (0/−2) at 3.47 eV.", "At a charge of −2, it has 1 P at 1.62 Å. At a charge of 0, it has 1 O at 1.52 Å. At a charge of +1, with one unpaired electron and 69% of the atoms' spin on one O, it has 1 O at 1.35 Å. At a charge of +2, it has 2 O at 1.45 to 1.57 Å.", "At a charge of +2, HSE06 leaves a force of 1.1 eV/Å, net of any in the perfect cell, on an atom, so that state might gain up to some tenths of an eV by relaxing.", "That near the valence-band top, and at so high a charge, (+2/+1) may not lie in the gap at all, given the error of the correction for the cell's size.", "In the study in r²SCAN, the last hole at a charge of +2 is bound hardly more deeply, if at all, than one that traps itself in the perfect crystal, which gains 1.20 eV with its self-interaction avoided. So it may belong or pass to the host, and that charge may not be stable. HSE06 often makes so wide a gap too narrow, by a few tenths of an eV or, in the widest, by over 2 eV, so levels may lie further from one edge or both than is given, and one just inside the true gap may be missed."], "on_the_method": {"known_error": "This sort of defect wasn't checked systematically, but donors' levels deeper than 0.1 eV were 0.3 eV from measured ones on average, and anion vacancies' 0.5 eV."}}, "run_times": {"this_property": ["Our DFT code, r²SCAN single point (12 atoms, 48 k-points): 9 s on 4 vCPUs (AMD EPYC).", "Our DFT code, HSE06 single point with band energies (12 atoms, 30 k-points, bands at 3 k-points): 56 s on 16 vCPUs (AMD EPYC).", "Our DFT code, r²SCAN single point with band energies (12 atoms, 108 k-points, bands at 4 k-points): 10 s on 4 vCPUs (AMD EPYC).", "Our DFT code, r²SCAN DFPT Γ-point phonons, permittivity and Born charges with their ground state (12 atoms, 48 k-points, further k-points of its own for the field's response): 26 s on 16 vCPUs (AMD EPYC).", "pydefect, finite-size charge corrections, 19 runs: 2 to 3 s each on 4 vCPUs (AMD EPYC), summing to 40 s.", "Its runs, timed or not, include those on the perfect crystal, and the semilocal search for the defect's structures."]}}